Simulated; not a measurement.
{"formula": "TlCaAsCl6", "space_group": "P312", "property": "electric field gradients and quadrupole couplings", "method": {"name": "r²SCAN+rVV10", "program": "dft", "known_error": "In our tests on 74 crystals, 83 quadrupole couplings of various elements lay typically 10% from the measured ones, and within 25% four times in five, though small ones can be far off."}, "notes": ["The gradients are for atoms at rest. Vzz is the tensor's principal value of largest size. A coupling is the size of eQVzz/h, for the isotope's tabulated quadrupole moment Q (Stone, IAEA, INDC(NDS)-0833, 2021).", "Spin–orbit coupling is left out, which can move the gradients at and beside Tl. In our tests it moved some heavy elements' by next to nothing, and Bi's in Bi₂Se₃ by over half.", "We haven't compared a gradient at Tl with measurement, so the known error doesn't cover it.", "The remaining notes are on the crystal's structure and ground state.", "Without spin–orbit coupling, the gap in r²SCAN+rVV10 of a halide of Tl or Pb is typically about 10% too narrow.", "With spin–orbit coupling a gap in r²SCAN+rVV10 is usually too narrow, so it needn't be nearer the real one than the gap without."], "structure": {"cell": {"a": 6.826, "c": 6.654}, "sites": [["Tl", "1a", 0, 0, 0], ["Ca", "1d", "1/3", "2/3", 0.5], ["As", "1f", "2/3", "1/3", 0.5], ["Cl", "6l", 0.3822, 0.0242, 0.7208]], "relaxed_in": "r²SCAN+rVV10", "starting_structure": "a calculated one from the Alexandria database"}, "values": {"sites": {"Tl": {"Vzz_1e21_V_per_m2": -1.88, "asymmetry": 0.0}, "Ca": {"Vzz_1e21_V_per_m2": 0.89, "asymmetry": 0.0, "isotope": "43Ca", "quadrupole_coupling_size_MHz": 0.876, "highest_NQR_line_MHz": 0.188}, "As": {"Vzz_1e21_V_per_m2": 0.042, "asymmetry": 0.0, "isotope": "75As", "quadrupole_coupling_size_MHz": 0.318, "highest_NQR_line_MHz": 0.159}, "Cl": {"Vzz_1e21_V_per_m2": 12.9, "asymmetry": 0.36, "Vzz_axis": "towards a neighbouring As", "isotope": "35Cl", "quadrupole_coupling_size_MHz": 25.4, "highest_NQR_line_MHz": 13.0}}}, "ground_state": {"method": "r²SCAN+rVV10", "program": "dft", "energy_above_hull_meV_per_atom": 73, "magnetic_order": "none"}, "notes_on_the_results": {"notes": ["By Löwdin's projections, Cl's p orbital along the axis of Vzz holds 1.64 electrons, and the two across it 1.89 each on average. These counts move charge from anions to cations, so they compare only between sites with like neighbours, and to about 0.03 electron. In our tests such counts followed large changes of a gradient, but not always those of about 10%."]}, "run_times": {"this_property": ["r²SCAN+rVV10 single point with electric field gradients (9 atoms, 150 k-points): 26 s on 4 vCPUs (Intel Xeon).", "r²SCAN+rVV10 single point (9 atoms, 150 k-points): 30 s on 4 vCPUs (Intel Xeon).", "Together these used 3.7 vCPU-minutes."]}}